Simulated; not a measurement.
{"formula": "Pb3(BO3)2", "space_group": "C2/m", "property": "Bader charges", "method": {"name": "r²SCAN+rVV10, with Bader's analysis of the density", "program": "our DFT code", "known_error": "In our tests on over 100 crystals, our DFT code's and VASP's mean charges of an element differed by 0.01 e in the median, and by about 0.3 e at most, in perchlorates, where our DFT code's match a calculation with all the electrons."}, "notes": ["Sites are numbered by element in the order of the structure's list, and are given only where an element's atoms differ by 0.05 e or more.", "A Bader charge is not an oxidation state: in a salt it's usually smaller, and in an alloy it also counts how the atoms share the space.", "Our own script averages the atoms' charges, and gives any maximum of the density on a bond between two like atoms of a non-metal or metalloid to those atoms.", "The values leave out spin–orbit coupling.", "The remaining notes are on the crystal's structure and ground state.", "The gap in r²SCAN+rVV10 is typically 20 to 30% too narrow, by our tests.", "With spin–orbit coupling a gap in r²SCAN+rVV10 is usually too narrow, so it needn't be nearer the real one than the gap without."], "structure": {"cell": {"a": 6.275, "b": 5.405, "c": 9.612, "beta": 93.6}, "sites": [["Pb", "2a", 0, 0, 0], ["Pb", "4i", 0.2275, 0, 0.3556], ["B", "4i", 0.3186, 0, 0.7701], ["O", "4i", 0.413, 0, 0.6433], ["O", "8j", 0.2391, 0.2795, 0.1709]], "relaxed_in": "r²SCAN+rVV10", "starting_structure": "a calculated one from the Alexandria database"}, "values": {"mean_charges_e": {"Pb": 1.4, "B": 2.39, "O": -1.5}, "charges_of_unlike_sites_e": {"Pb1": 1.5, "Pb2": 1.35}, "mean_basin_volumes_Å3": {"Pb": 22.9, "B": 1.7, "O": 15.1}}, "ground_state": {"method": "r²SCAN+rVV10", "program": "our DFT code", "energy_above_hull_meV_per_atom": 27, "magnetic_order": "none"}, "run_times": {"this_property": ["Our DFT code, r²SCAN+rVV10 single point with Bader charges (11 atoms, 240 k-points): 14 s on 16 vCPUs (Intel Xeon)."]}}